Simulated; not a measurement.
{"formula": "Ca2Ni3CuSb4", "space_group": "P-4m2", "property": "orbital make-up of the electronic states", "method": {"name": "r²SCAN, with Löwdin's projections of the states", "program": "our DFT code", "known_error": "In our tests on 61 crystals, our DFT code and VASP agreed within 0.05 eV on a centre and 1 point on a share nine times in ten, but another choice of orbitals often changes a share by 10 to 60% of itself, and typically moves a centre by 0.1 eV, or by 0.3 for an early metal's d and 0.7 for a metal's p."}, "notes": ["Our DFT code projects the states on free atoms' orbitals, made orthogonal by Löwdin's method, and our own script averages over energy, so counts and shares are approximate.", "A shell's centre is the mean energy of the middle 80% of its filled states, over all its element's atoms, and its marks are the means around their 10% and 90% points. Its count includes its share of the bonds, so a formally empty shell has one too.", "Energies are from the Fermi level, and states are counted down to −12 eV, or −17 for Sb 5s and Sb 5p. A shell may have gaps between its marks, so its centre is a mean and needn't be a level. Weight in a distant band can pull a mark far out, and the centre too.", "Densities of states are of both spins, and are converged to about 5%, except beside narrow peaks and in dips. Those at the Fermi level are averaged over about 0.1 eV, so beside a steep edge they take in its tail.", "The rest of the states lies in shells that aren't named, such as most elements' outer s, or in no orbital, as between the atoms. Most metals' empty p shells aren't projected on, so their neighbours' counts and shares take in part of that weight.", "The empty d shell of Ca is projected on for the shares, and not for the counts.", "The d shell of Ca is wide enough to take in part of the neighbours' states, so its weight at the Fermi level can be too high.", "These states are calculated without spin–orbit coupling, which would split Sb 5p."], "structure": {"cell": {"a": 4.411, "c": 10.308}, "sites": [["Ca", "2g", 0, 0.5, 0.2404], ["Ni", "1a", 0, 0, 0], ["Ni", "2g", 0, 0.5, 0.6243], ["Cu", "1b", 0.5, 0.5, 0], ["Sb", "1c", 0.5, 0.5, 0.5], ["Sb", "1d", 0, 0, 0.5], ["Sb", "2g", 0, 0.5, 0.8661]], "relaxed_in": "r²SCAN", "starting_structure": "a calculated one from the Alexandria database"}, "values": {"filled_shells": {"Ni 3d": {"electrons_per_atom": 9.0, "centre_eV": -1.88, "lower_mark_eV": -3.4, "upper_mark_eV": -0.8}, "Cu 3d": {"electrons_per_atom": 9.8, "centre_eV": -3.29, "lower_mark_eV": -4.1, "upper_mark_eV": -2.2}, "Sb 5s": {"electrons_per_atom": 1.7, "centre_eV": -9.92, "lower_mark_eV": -11.8, "upper_mark_eV": -4.6}, "Sb 5p": {"electrons_per_atom": 4.0, "centre_eV": -3.63, "lower_mark_eV": -6.2, "upper_mark_eV": -0.9}}, "states_at_the_fermi_level_per_eV_per_atom": 0.42, "mean_states_per_eV_per_atom_in_ranges_from_the_fermi_level": {"−1.5 to 0 eV": 0.87, "−0.3 to 0 eV": 0.5, "0 to 0.3 eV": 0.37, "0 to 1.5 eV": 0.29}, "shares_at_the_fermi_level_percent": {"Ni 3d": 39, "Sb 5p": 35, "Ca 3d": 10, "Sb 5s": 4, "Cu 3d": 3, "the rest": 9}, "states_at_the_fermi_level_per_eV_per_atom_of_its_element": {"Ca 3d": 0.21, "Ni 3d": 0.54, "Cu 3d": 0.12, "Sb 5s": 0.045, "Sb 5p": 0.37}}, "ground_state": {"method": "r²SCAN", "program": "our DFT code", "energy_above_hull_meV_per_atom": 45, "magnetic_order": "none"}, "notes_on_the_results": {"notes": ["Within 1.5 eV of the Fermi level the density of states, per eV and atom and averaged over about 0.1 eV, is highest (1.47) at −1.45 eV. Within 1.5 eV of the Fermi level it is lowest (0.16) at +1.30 eV."]}, "run_times": {"this_property": ["Our DFT code, r²SCAN single point with density of states, 2 runs (10 atoms, 256 k-points, 1,575-point k-mesh for the density of states): 34 to 35 s each on 16 vCPUs (AMD EPYC).", "Of these, the runs added for the analysis of the shells (methods run: r²SCAN) used 9.3 vCPU-minutes.", "Of these, the runs added for the analysis of the Fermi level (methods run: r²SCAN) used 9.1 vCPU-minutes.", "A calculation may also rest on runs that weren't added for it."]}}